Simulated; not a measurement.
{"formula": "Cu2P2O7", "space_group": "C2/m", "property": "relaxed structure and formation energy", "method": {"name": "r²SCAN", "program": "dft", "known_error": "On oxides and halides in our tests, it missed measured formation enthalpies by 0.07 eV per atom and volumes by 1% on average. Its competing phases and elements may have used any of our builds. Put on one zero, their energies agreed within 0.13 meV per atom in nine of ten, but about one magnetic run in fifty ended in another state."}, "notes": ["A learned potential took the relaxation's first steps, and DFT finished it. No distortion of lower symmetry was looked for, except any that an order of spins or orbitals brings, so the crystal may be unstable against one.", "The hull is built from a list of measured and predicted phases of these elements, in the same method. Most of those were relaxed by a learned potential and then loosely by DFT, which in a few left the potential's cell as it was.", "In our tests the cohesive energies of 22 transition metals missed by 0.4 eV per atom on average, and a compound carries its elements' errors in proportion.", "A label such as O1 counts that element's sites, in the structure's order.", "The formation energy is relative to fcc Cu, black P (measured enthalpies usually start from red P or else from white P, which lies higher) and O₂ molecules.", "Its gap is called direct or indirect in the zone of the magnetic cell, which is twice as large as the crystal's primitive cell and folds its bands.", "r²SCAN can choose the wrong magnetic order, or give one to a crystal that really has none."], "caution": "Some of these results are doubtful; see the notes after them.", "values": {"formation_energy_eV_per_atom": -1.808, "energy_above_hull_meV_per_atom": 0, "cohesive_energy_eV_per_atom": 4.94, "band_gap_eV": 1.59, "gap_is_direct": false, "least_direct_gap_eV": 1.63, "density_g_per_cm3": 4.12, "volume_Å3_per_atom": 11.02, "magnetic_order": "antiferromagnetic", "kind_of_order_is_decided_in_this_method": true, "net_moment_μB_per_formula_unit": 0.0, "dimensions_of_bonding": 3, "is_polar": false, "nearest_neighbours_Å": {"P–O": 1.51, "Cu–O": 1.92}, "neighbours": {"Cu": "6 O (2 at 1.92, 2 at 1.98 and 2 at 2.63 Å)", "P": "4 O (2 at 1.51, 1 at 1.55 and 1 at 1.58 Å)", "O1": "2 P at 1.58 Å (180° apart)", "O2": "1 P at 1.55 Å and 2 Cu at 1.98 Å", "O3": "1 P at 1.51 Å and 2 Cu at 1.92 and 2.63 Å"}, "shortest_distances_of_other_pairs_Å": {"Cu–Cu": 3.06}, "lowest_mixture_of_other_formulas": [{"formula": "Cu3(PO4)2", "space_group": "P-1", "share_of_atoms": 0.591, "formation_energy_eV_per_atom": -1.667, "structure_is_from": "the Materials Project"}, {"formula": "CuP2O6", "space_group": "C2/c", "share_of_atoms": 0.409, "formation_energy_eV_per_atom": -1.973, "structure_is_from": "the Materials Project"}], "energy_above_that_mixture_meV_per_atom": -16}, "measured": ["Measured on Cu2P2O7 (C2/c): density 4.15 g/cm³.", "Measured: volume 10.91 Å³/atom (diffraction)."], "structure": {"cell": {"a": 6.947, "b": 8.122, "c": 4.576, "beta": 110.08}, "sites": [["Cu", "4g", 0, 0.3118, 0], ["P", "4i", 0.199, 0, 0.4085], ["O", "2c", 0, 0, 0.5], ["O", "4i", 0.3786, 0, 0.7224], ["O", "8j", 0.2018, 0.1551, 0.2275]], "relaxed_in": "r²SCAN", "before_relaxation": {"source": "a calculated one from the Materials Project", "space_group": "C2", "cell": {"a": 7.004, "b": 8.193, "c": 4.631, "beta": 110.16}, "sites": [["Cu", "2a", 0, 0, 0], ["Cu", "2a", 0, 0.3776, 0], ["P", "4c", 0.1982, 0.6843, 0.409], ["O", "2b", 0, 0.6681, 0.5], ["O", "4c", 0.1217, 0.1883, 0.2792], ["O", "4c", 0.1964, 0.8415, 0.2342], ["O", "4c", 0.208, 0.5322, 0.224]]}}, "notes_on_the_results": {"notes": ["The crystal's relaxation began in space group C2 with 11 atoms in the primitive cell, and ended within 0.03 Å of the higher symmetry of space group C2/m.", "Through its 6 O, Cu shares edges with 3 Cu, and corners with 6 P. Through its 4 O, P shares corners with 6 Cu and 1 P (P–O–P 180°).", "Another structure of this formula, a measured one (COD 9007764) in space group C2/c, lies 3 meV per atom below the crystal, which counts as a tie, and its volume is about 2% larger.", "The relaxed crystal is itself among the listed phases, and the Materials Project or the COD lists a sample in that entry's space group, which needn't be the relaxed crystal's.", "Without a U, the gap in r²SCAN of a compound with moments on an open d shell can be several times too narrow."]}, "run_times": {"relaxation_and_ground_state": ["The learned potential PET-MAD, first guess at the structure, which DFT may not use (11 atoms): 16 s on 4 vCPUs (AMD EPYC).", "r²SCAN single point, 8 runs (11 atoms): from 11 s (160 k-points, light settings) to 19 s (180 k-points, spin-polarised, light settings) on 4 vCPUs (AMD EPYC), summing to 2.2 min.", "r²SCAN single point, 11 runs (spin-polarised): from 8 s (22 atoms, 80 k-points, light settings) to 17 s (11 atoms, 360 k-points) on 16 vCPUs (AMD EPYC), summing to 2.3 min.", "r²SCAN relaxation, 4 runs (spin-polarised): from 17 s (11 atoms, 324 k-points, 2 steps) to 25 s (22 atoms, 40 k-points, 8 steps) on 16 vCPUs (AMD EPYC), summing to 90 s.", "r²SCAN single point with band energies, 3 runs (22 atoms, 162 k-points, spin-polarised): from 28 s (bands at 30 k-points) to 52 s (bands at 110 k-points) on 16 vCPUs (AMD EPYC), summing to 1.9 min.", "Together these used 1.7 vCPU-hours."]}}